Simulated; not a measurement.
{"formula": "C16H12F3NO2", "space_group": "P-1", "property": "relaxed structure and formation energy", "method": {"name": "r²SCAN+rVV10", "program": "dft", "known_error": "On molecular and organic crystals with hydrogen in our tests, none with a Hubbard U, it put 14 formation energies 0.1 eV per atom below their measured enthalpies, and made volumes 5% too small, on average. Its competing phases and elements may have used any of our builds. Put on one zero, their energies agreed within 0.13 meV per atom in nine of ten, but about one magnetic run in fifty ended in another state."}, "notes": ["The hull is built from a list of measured and predicted phases of these elements, in the same method. Most of those were relaxed by a learned potential and then loosely by DFT, which in a few left the potential's cell as it was.", "The formation energy leaves out zero-point energy, which matters with so much hydrogen.", "The cohesive energy is relative to free atoms, and not to free molecules.", "An organic compound can lie far above the hull and still keep, since its bonds change only over high barriers.", "The groups are judged by their atoms' distances, and leave out bonds to metals.", "A label such as C1 counts that element's sites, in the structure's order.", "The formation energy is relative to graphite, H₂ molecules, O₂ molecules, N₂ molecules and F₂ molecules.", "Our list of phases has no other structure of this formula, so none was compared."], "caution": "Some of these results are doubtful; see the notes after them.", "structure": {"cell": {"a": 8.062, "b": 9.347, "c": 10.364, "alpha": 76.48, "beta": 76.58, "gamma": 63.43}, "sites": [["C", "2i", 0.042, 0.2236, 0.4693], ["C", "2i", 0.0486, 0.159, 0.3591], ["C", "2i", 0.207, 0.31, 0.9911], ["C", "2i", 0.2078, 0.1099, 0.2614], ["C", "2i", 0.1992, 0.238, 0.4849], ["C", "2i", 0.1964, 0.3083, 0.6017], ["C", "2i", 0.2316, 0.1389, 0.0177], ["C", "2i", 0.2197, 0.8196, 0.0518], ["C", "2i", 0.2253, 0.0464, 0.1377], ["C", "2i", 0.2612, 0.875, 0.1497], ["C", "2i", 0.269, 0.6562, 0.0578], ["C", "2i", 0.3471, 0.7622, 0.2556], ["C", "2i", 0.3592, 0.5444, 0.1618], ["C", "2i", 0.3965, 0.5981, 0.2614], ["C", "2i", 0.3629, 0.1275, 0.2815], ["C", "2i", 0.3611, 0.1889, 0.3914], ["H", "2i", 0.0859, 0.7367, 0.4602], ["H", "2i", 0.1071, 0.3811, 0.9203], ["H", "2i", 0.1581, 0.3662, 0.0818], ["H", "2i", 0.1481, 0.9046, 0.9708], ["H", "2i", 0.2577, 0.0838, 0.9296], ["H", "2i", 0.2372, 0.6157, 0.9803], ["H", "2i", 0.3394, 0.3182, 0.9431], ["H", "2i", 0.3802, 0.8019, 0.3327], ["H", "2i", 0.3995, 0.4166, 0.1648], ["H", "2i", 0.4661, 0.5125, 0.3432], ["H", "2i", 0.4876, 0.0927, 0.2073], ["H", "2i", 0.4845, 0.201, 0.4026], ["O", "2i", 0.1217, 0.9237, 0.7354], ["O", "2i", 0.2687, 0.7705, 0.581], ["N", "2i", 0.1255, 0.8459, 0.6539], ["F", "2i", 0.0217, 0.3947, 0.6582], ["F", "2i", 0.2834, 0.1922, 0.6991], ["F", "2i", 0.2861, 0.4068, 0.5656]], "relaxed_in": "r²SCAN+rVV10", "before_relaxation": {"source": "a measured one from the Crystallography Open Database", "space_group": "P-1", "cell": {"a": 8.191, "b": 9.569, "c": 10.53, "alpha": 75.88, "beta": 72.82, "gamma": 67.51}, "sites": [["C", "2i", 0.06, 0.2252, 0.453], ["C", "2i", 0.062, 0.1689, 0.3435], ["C", "2i", 0.1975, 0.3182, 0.9826], ["C", "2i", 0.2167, 0.1183, 0.2447], ["C", "2i", 0.2193, 0.233, 0.4656], ["C", "2i", 0.222, 0.292, 0.5834], ["C", "2i", 0.2237, 0.1523, 0.0055], ["C", "2i", 0.2249, 0.8328, 0.0417], ["C", "2i", 0.2275, 0.058, 0.1226], ["C", "2i", 0.2597, 0.8924, 0.1364], ["C", "2i", 0.2647, 0.6777, 0.0519], ["C", "2i", 0.3292, 0.7903, 0.2423], ["C", "2i", 0.3376, 0.577, 0.1554], ["C", "2i", 0.3683, 0.634, 0.2514], ["C", "2i", 0.3745, 0.1297, 0.2604], ["C", "2i", 0.3767, 0.1845, 0.3693], ["H", "2i", 0.0492, 0.742, 0.4814], ["H", "2i", 0.1095, 0.3736, 0.9261], ["H", "2i", 0.1521, 0.3565, 0.0691], ["H", "2i", 0.1736, 0.9, 0.9701], ["H", "2i", 0.2394, 0.1085, 0.929], ["H", "2i", 0.2415, 0.6393, 0.9864], ["H", "2i", 0.3135, 0.3341, 0.9374], ["H", "2i", 0.3501, 0.8281, 0.3093], ["H", "2i", 0.3662, 0.47, 0.1605], ["H", "2i", 0.4164, 0.566, 0.324], ["H", "2i", 0.4835, 0.0987, 0.1941], ["H", "2i", 0.4868, 0.1889, 0.378], ["O", "2i", 0.1202, 0.9118, 0.7311], ["O", "2i", 0.244, 0.7654, 0.5976], ["N", "2i", 0.1127, 0.835, 0.6647], ["F", "2i", 0.0671, 0.3709, 0.6443], ["F", "2i", 0.2928, 0.1838, 0.6717], ["F", "2i", 0.3203, 0.379, 0.5521]]}}, "values": {"formation_energy_eV_per_atom": -0.23, "energy_above_hull_meV_per_atom": 362, "cohesive_energy_eV_per_atom": 5.07, "band_gap_eV": 1.67, "gap_is_direct": true, "least_direct_gap_eV": 1.67, "density_g_per_cm3": 1.52, "volume_Å3_per_atom": 9.88, "magnetic_order": "none", "covalent_groups_of_non_metals_per_formula_unit": {"C16H12F3NO2": 1}, "dimensions_of_bonding": 0, "is_polar": false, "nearest_neighbours_Å": {"C–H": 1.08, "O–N": 1.22, "C–C": 1.34, "C–F": 1.34}, "neighbours": {"C1, C7, C8, C11, C12, C13, C14, C15 and C16": "1 H at 1.08 Å and 2 C at 1.34 to 1.49 Å (C–C–C 119 to 127°)", "C2": "2 C at 1.39 and 1.40 Å and 1 N at 1.46 Å", "C3": "3 H (2 at 1.09 and 1 at 1.10 Å) and 1 C at 1.49 Å", "C4, C5, C9 and C10": "3 C at 1.34 to 1.50 Å", "C6": "3 F (1 at 1.34 and 2 at 1.35 Å) and 1 C at 1.50 Å", "H1, H2, H3, H4, H5, H6, H7, H8, H9, H10, H11 and H12": "1 C at 1.08 to 1.10 Å", "O1 and O2": "1 N at 1.22 to 1.23 Å", "N": "2 O at 1.22 and 1.23 Å (124° apart) and 1 C at 1.46 Å", "F1, F2 and F3": "1 C at 1.34 to 1.35 Å"}, "lowest_mixture_of_other_formulas": [{"formula": "C", "share_of_atoms": 0.456}, {"formula": "NH4HF2", "space_group": "Pmna", "share_of_atoms": 0.235, "formation_energy_eV_per_atom": -1.183, "structure_is_from": "the Materials Project"}, {"formula": "(H3O)F", "space_group": "Pnma", "share_of_atoms": 0.147, "formation_energy_eV_per_atom": -1.363, "structure_is_from": "the Materials Project"}, {"formula": "H2O", "space_group": "R-3", "share_of_atoms": 0.088, "formation_energy_eV_per_atom": -1.067, "structure_is_from": "the Materials Project"}, {"formula": "CH4", "space_group": "I-43m", "share_of_atoms": 0.073, "formation_energy_eV_per_atom": -0.258, "structure_is_from": "the Materials Project"}], "energy_above_that_mixture_meV_per_atom": 362}, "measured": ["Measured at 180 K: a = 8.191 Å, b = 9.569 Å, c = 10.530 Å, α = 75.88°, β = 72.82° and γ = 67.51° (Chem.Commun., 2015; COD 7117644). The relaxed volume is 6.8% smaller. In the measured cell, the relaxed fractional coordinates put the farthest atom 0.55 Å from its measured place. One N atom's 2 nearest O in the measured crystal lie at a mean of 1.16 Å, and in the relaxed one the same atoms lie at a mean of 1.23 Å. One C atom's 3 nearest F in the measured crystal lie at a mean of 1.28 Å, and in the relaxed one the same atoms lie at a mean of 1.35 Å. Either the calculation or the measurement may be at fault, since published coordinates are often much less sure than the cell."], "notes_on_the_results": {"notes": ["DFT reaches this structure both by itself and after a learned potential has taken the relaxation's first steps. No distortion of lower symmetry was looked for, except any that an order of spins or orbitals brings, so the crystal may be unstable against one.", "Its volume ends 7% smaller than in the measured structure from which it began. The calculation leaves out thermal and zero-point expansion.", "The strongest bonds, judged by their lengths, form separate C₁₆H₁₂O₂NF₃ groups, and the shortest contact between those is H–O at 2.17 Å. Between atoms other than H it is C–F at 3.08 Å.", "No moments survive from a start with parallel spins.", "The band gap is direct, at the zone-boundary point k = (0.5, 0, 0.5). The valence bands are as high at a point near k = (0.42, 0.14, 0.37), to within 0.01 eV. Here k is in the reciprocal axes of the conventional cell.", "In our tests on crystals of molecules, so narrow a gap in r²SCAN+rVV10 was typically 25 to 40% narrower than HSE06's, which may itself be too narrow."]}, "run_times": {"relaxation_and_ground_state": ["The learned potential PET-MAD, first guess at the structure, which DFT may not use (68 atoms): 68 s on 4 vCPUs (AMD EPYC).", "r²SCAN+rVV10 single point, 2 runs (68 atoms, 18 k-points, spin-polarised): 29 to 31 s each on 16 vCPUs (Intel Xeon).", "r²SCAN+rVV10 relaxation, 5 runs (68 atoms): from 13 s (18 k-points, 2 steps) to 74 s (18 k-points, 16 steps) on 16 vCPUs, summing to 3.6 min.", "r²SCAN+rVV10 single point with band energies, 3 runs (68 atoms, 18 k-points): from 17 s (bands at 15 k-points) to 42 s (bands at 70 k-points) on 16 vCPUs (Intel Xeon), summing to 98 s.", "Together these used 1.7 vCPU-hours."]}}